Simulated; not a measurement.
{"formula": "ZrNiGe2", "space_group": "P4/nmm", "property": "optical response and colour of a metal", "method": {"name": "r²SCAN", "program": "dft", "known_error": "In our tests on 21 metals, its reflectance near 633 nm missed the measured one by 4 percentage points in the median, but by 19 to 28 in copper, TiN and AuAl₂, and in an earlier test by 38 in VN."}, "notes": ["The spectrum is that of independent particles, without local fields or spin–orbit coupling. The free electrons' damping isn't calculated, but taken as 0.1 eV. The transitions between bands are smeared by 0.1 eV, and their lifetimes, which would smooth peaks and dips, are left out.", "A reflectance is a flat surface's at normal incidence, and the colour is that of its mirror reflection in daylight. They and ε are means over polarisations. The film is free-standing and has that mean ε, and the sunlight is AM1.5G. The sphere is far smaller than the wavelength, and a value for a range is a mean over photon energy.", "These are the figures of the magnetic order that is given, and can change much with that order. The plasma energy and colour can be far off if the moments are false.", "The lowest plasmon is taken as the first energy at which ε₁ rises through zero with an ε₂ under 2, or under 5 if that zero is sharp. The strongest peak of energy loss can lie far higher. Over 8 eV ε₁ often grazes zero, so the plasmon can be many eV wide, and another zero could have counted. Its energy hasn't been tested against measurement.", "The remaining notes are on the crystal's structure and ground state.", "r²SCAN can give a metal moments that are too large, or that the real one lacks, and can choose the wrong order."], "caution": "The crystal's structure or ground state is in some doubt; see the notes after the results.", "structure": {"origin_choice": 2, "cell": {"a": 3.774, "c": 9.081}, "sites": [["Zr", "2c", 0.25, 0.25, 0.2587], ["Ni", "2a", 0.75, 0.25, 0], ["Ge", "2b", 0.75, 0.25, 0.5], ["Ge", "2c", 0.25, 0.25, 0.8405]], "relaxed_in": "r²SCAN", "starting_structure": "a calculated one from the Alexandria database"}, "values": {"unscreened_plasma_energy_of_free_electrons_eV": 4.01, "least_unscreened_plasma_energy_over_polarisations_eV": 3.51, "polarisation_of_plasmon_and_onset": "across c", "lowest_plasmon_eV": 18.47, "interband_onset_eV": null, "reflectance_percent": {"450 nm": 49, "550 nm": 53, "633 nm": 52, "650 nm": 53}, "permittivity_at_633_nm": {"ε1": 0.67, "ε2": 19}, "interband_ε2": {"0.5 eV": 64, "0.75 eV": 44, "1 eV": 42, "1.25 eV": 33, "1.5 eV": 26, "2 eV": 19, "3 eV": 16, "5 eV": 11}, "colour_CIELAB": {"L*": 78, "a*": -2, "b*": 3, "C*": 4}, "sunlight_absorbed_by_an_opaque_piece_percent": 41, "daylight_through_a_10_nm_film_percent": 23, "width_of_hyperbolic_range_eV": 0.0, "absorption_of_a_small_sphere_in_water_um2_per_um3": {"400 to 700 nm": 14, "700 to 1350 nm": 4.9}, "mean_interband_ε2_from_800_to_2500_nm": 40}, "ground_state": {"method": "r²SCAN", "program": "dft", "energy_above_hull_meV_per_atom": 49, "magnetic_order": "ferromagnetic", "kind_of_order_is_decided_in_this_method": false}, "notes_on_the_results": {"notes": ["The free electrons' plasma energy is 4.01 eV (4.2 across c and 3.5 along c). The plasmon is given for light polarised across c, where the crystal conducts best. That polarisation's ε₁ first rises through zero at 2.08 eV, but with an ε₂ of 20 that is too damped to count as a plasmon. The lowest zero that is sharp, or has little loss, is the plasmon at 18.47 eV.", "For light polarised across c, the ε₂ of the transitions between bands is already over 1 at 0.3 eV, the lowest energy that is looked at, so no onset is given. A clear window, in which it stays under 1 just above the plasmon, is looked for only where the plasmon lies under 5 eV.", "At 633 nm, by axis, ε is −0.85 + 20i across c and 3.7 + 18i along c. Depending on the polarisation, it reflects 54% across c and 49% along c, a contrast of 5 points.", "The absorption of a small sphere of it in water has no strong, clear peak between 0.5 and 5 eV, but rises to 46 μm² per μm³ by 5 eV. The sphere's plasmon needs ε₁ near −3.5 and a small ε₂.", "From 2.23 eV to 3.68 eV, ε₁ is negative for one polarisation and positive for another, and that is the widest of several such stretches. But to count as hyperbolic it has to be larger in size than ε₂ in both, and no such range is 0.05 eV wide. Within that stretch it comes nearest at 2.52 eV, where ε is −2.9 + 17i across c and 2.9 + 17i along c.", "The remaining notes are on the crystal's structure and ground state.", "The magnetic order is undecided, since the lowest states are too close to rank with confidence."]}, "run_times": {"this_property": ["r²SCAN single point with independent-particle optics (8 atoms, 648 k-points, 60 empty bands, k·p interpolation between the k-points, spin-polarised): 18 min on 4 vCPUs (AMD EPYC)."]}}